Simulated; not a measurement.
{"formula": "K5InO4", "space_group": "Pmmn", "property": "effective masses", "method": {"name": "r²SCAN without spin–orbit coupling or phonons, as the bare bands' conductivity masses, averaged over each edge's carriers at 300 K", "program": "The DFT code and BoltzTraP2 26.3.1", "known_error": "We have no test on bands as narrow as its holes', whose masses depend strongly on the functional, and whose real carriers often hop as small polarons, while in our tests the electrons' masses of 12 semiconductors were 8% off HSE06's."}, "notes": ["A carrier's mass is the harmonic mean over directions.", "The distance to the next band is the least at one k-point, among the states within 0.1 eV of the edge.", "Coordinates of k are in the reciprocal axes of the conventional cell.", "The remaining notes are on the crystal's structure and ground state.", "The gap of an oxide of Zn, Cd, In or tetravalent Sn in r²SCAN is often half the real one."], "caution": "The crystal's structure or ground state is in some doubt; see the notes after the results.", "values": {"electron_mass_mₑ": 0.45, "electron_masses_by_direction_mₑ": {"along a": 0.42, "along b": 0.44, "along c": 0.48}, "electron_density_of_states_mass_mₑ": 0.44, "effective_density_of_conduction_states_at_300_K_per_cm3": 7.3e+18, "conduction_bottom_at": "Γ", "distance_to_the_next_conduction_band_eV": 1.95, "hole_mass_mₑ": 16, "hole_masses_by_direction_mₑ": {"along c": 12, "along b": 18, "along a": 19}, "hole_density_of_states_mass_mₑ": 15, "effective_density_of_valence_states_at_300_K_per_cm3": 1.4e+21, "valence_top_at": "zone-boundary point k = (0.5, 0.5, 0)", "distance_to_the_next_valence_band_eV": 0.0}, "structure": {"origin_choice": 2, "cell": {"a": 8.092, "b": 8.352, "c": 6.226}, "sites": [["K", "2a", 0.25, 0.25, 0.1678], ["K", "8g", 0.0127, 0.5588, 0.2599], ["In", "2b", 0.25, 0.75, 0.7865], ["O", "4e", 0.25, 0.5362, 0.9657], ["O", "4f", 0.5298, 0.25, 0.3905]], "relaxed_in": "r²SCAN", "starting_structure": "a calculated one from the Alexandria database"}, "ground_state": {"method": "r²SCAN", "program": "dft", "energy_above_hull_meV_per_atom": 13, "magnetic_order": "none"}, "notes_on_the_results": {"notes": ["Two bands meet at the valence top, to within 5 meV.", "The remaining notes are on the crystal's structure and ground state.", "The crystal lies 13 meV per atom above another structure of this formula, one from the Materials Project in space group P-1."]}, "run_times": {"this_property": ["r²SCAN single point with band energies, 6 runs (20 atoms, 24 k-points): from 8 s (bands at 35 k-points) to 39 s (bands at 92 k-points) on 16 vCPUs (Intel Xeon), summing to 2.3 min.", "BoltzTraP2, band interpolation and Boltzmann transport (20 atoms, 17 bands, 281 irreducible k-points): 14 s on 4 vCPUs (AMD EPYC).", "Together these used 38 vCPU-minutes."]}}